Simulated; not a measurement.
{"material": "amorphous Zn₀.₆Ho₀.₄O₁.₂ on monolayer MoSe₂", "family": "amorphous insulators on monolayer channels", "design": {"channel": "MoSe2", "host": "Zn", "guest": "Ho", "share": 0.4, "nitrogen": 0}, "what": "one periodic stack of amorphous Zn₀.₆Ho₀.₄O₁.₂ and monolayer MoSe₂, with two interfaces", "formula": "Ho26Mo12Zn39H8O82Se24", "method": "A stack is periodic, with one perfect trigonal prismatic sheet of 12 formula units between the two faces of a film of the insulator. The film was melted and quenched alone by the learned potential PET-MAD, with every mass set to 25 u, and four hydrogens on each face, which extra anions balance (two H₂O in an oxide). Restraints kept it within 21 Å, the anions apart, and each hydrogen on an anion near its face. That potential, with D3's dispersion, laid the sheet on the film and set the stack's height. Then r²SCAN+rVV10 relaxed its atoms for up to about eight steps at Γ, and r²SCAN at one other k-point lined up the sheet and the film's middle by the potentials at their atoms. The insulator's edges are medians over 6 cells of the glass alone, which PET-MAD quenched and r²SCAN relaxed. They are from PBE0 with 1/ε∞ of exact exchange, in one snapshot of PET-MAD's zero-point and 300 K vibrations. The sheet is cut from the 2H crystal, as r²SCAN+rVV10 relaxes that. Its edges are the free sheet's in HSE06, each moved as spin–orbit coupling moves r²SCAN's. The code is our DFT code, but for the crystal, the spin–orbit shifts and the glass's ε∞, which are VASP's.", "check_against_measurements": {"summary": "This method failed its check, against 20 barriers for holes by photoemission on MoS₂ and WS₂ of one or more layers. A change of insulator was 1.31 eV off (root mean square), where 0.5 was allowed and predicting no change gives 1.28. The values were 1.0 eV off, and the worst, one each of TiO₂ and ZnO, 2.5 eV. Three changes of channel on silica were 0.95 eV off, against 0.57. Six conduction edges by internal photoemission were from 0.4 eV too low to 1.4 eV too high. These figures are from before hydrogen was tethered to the anions in the melt. The channel's gap, which the barrier for electrons subtracts, is unchecked, as are the density, the permittivity and the bonds.", "properties": {}}, "known_limit": "Where our DFT code holds a lanthanide's 4f shell in the core, it uses pslibrary's PAW files with an added f projector. That projector was set by agreement with VASP, so a repeat in VASP isn't wholly independent.", "caveats": ["The barriers rest on the dipoles of the film's faces, which the potential and the assumed amount of hydrogen set, and the standard errors leave that out. The potential feels no long-range field, and nothing keeps a film unpolarised. So a stack's barriers are for the film's middle, between faces whose own can differ by 2 eV. An insulator that is grown on a sheet may meet it quite differently, and its screening of the sheet's gap isn't included.", "A stack has a gap if r²SCAN gives it over 0.3 eV at its one k-point. The others are averaged in, and the mean is unsound if they are the majority.", "The learned potential treated Ho as Y. DFT has Ho with its 4f shell in the core, so the edges leave out any 4f levels.", "By our own rule, a cell is partly crystallised if its cations' strongest Bragg peak is over half a perfect crystal's. Glassy ones have 0.15 to 0.4 of it, and some lie between.", "The hybrid's gaps of these glasses can miss those of real films by about 2 eV either way. Silica's is 9.9 eV against a measured 8.9 (Afanas'ev and Stesmans, 2000).", "The quick quench leaves defects in some films, such as molecules of water, or silicon with under four anions."], "this_stack": {"electron_barrier_ev": 1.234, "hole_barrier_ev": 1.116, "r2scan_gap_at_one_k_point_ev": 1.725}, "mean_of_all_stacks": {"electron_barrier_ev": 1.346, "hole_barrier_ev": 1.004, "percent_with_a_gap": 100.0}, "partly_crystallised": false, "strongest_bragg_peak_of_the_cations": 0.216, "closest_pair_across_without_hydrogen": {"atoms": "Se–O", "angstrom": 2.97}, "hydrogens_on_no_anion": 0, "oxygens_with_two_or_more_hydrogens": 0, "quench_ps": 15.6, "structure_from_learned_potential": {"lattice_angstrom": [[11.46, 0.0, 0.0], [-5.73, 9.924, 0.0], [0.0, 0.0, 26.337]], "sites_fractional": [["Mo", 0.1311, 0.6619, 0.0604], ["Se", 0.8005, 0.3296, 0.9977], ["Se", 0.7987, 0.3278, 0.1233], ["Mo", 0.297, 0.9933, 0.0595], ["Se", 0.964, 0.6613, 0.9975], ["Se", 0.9648, 0.6618, 0.1237], ["Mo", 0.131, 0.1616, 0.0598], ["Se", 0.7961, 0.8272, 0.998], ["Se", 0.7957, 0.8265, 0.1226], ["Mo", 0.2971, 0.4959, 0.0599], ["Se", 0.965, 0.1617, 0.9968], ["Se", 0.9653, 0.161, 0.1231], ["Mo", 0.4642, 0.8293, 0.0601], ["Se", 0.13, 0.4948, 0.9974], ["Se", 0.1318, 0.4954, 0.1233], ["Mo", 0.4642, 0.3287, 0.06], ["Se", 0.1299, 0.9935, 0.9967], ["Se", 0.1296, 0.9933, 0.1216], ["Mo", 0.63, 0.6611, 0.0606], ["Se", 0.2974, 0.3289, 0.9971], ["Se", 0.2974, 0.3298, 0.1222], ["Mo", 0.7978, 0.9949, 0.0602], ["Se", 0.4646, 0.663, 0.9974], ["Se", 0.4635, 0.6622, 0.1233], ["Mo", 0.6335, 0.1619, 0.0597], ["Se", 0.2972, 0.8274, 0.9967], ["Se", 0.2978, 0.829, 0.123], ["Mo", 0.7994, 0.495, 0.0609], ["Se", 0.4644, 0.1612, 0.9975], ["Se", 0.4658, 0.1613, 0.1215], ["Mo", 0.9629, 0.8264, 0.0601], ["Se", 0.6327, 0.4947, 0.9987], ["Se", 0.6306, 0.4942, 0.1234], ["Mo", 0.9655, 0.3283, 0.0605], ["Se", 0.6318, 0.9949, 0.9968], ["Se", 0.6315, 0.9949, 0.1227], ["O", 0.5691, 0.8894, 0.3616], ["Zn", 0.1995, 0.4418, 0.6515], ["Zn", 0.678, 0.0002, 0.5966], ["O", 0.8509, 0.0028, 0.7966], ["O", 0.8853, 0.047, 0.3275], ["Zn", 0.4123, 0.2407, 0.397], ["O", 0.3036, 0.9042, 0.6025], ["Ho", 0.4814, 0.711, 0.8669], ["Ho", 0.0809, 0.1426, 0.7535], ["O", 0.5202, 0.4228, 0.3566], ["O", 0.2393, 0.3618, 0.3226], ["O", 0.4052, 0.1332, 0.3345], ["O", 0.3518, 0.7162, 0.4835], ["O", 0.2174, 0.0685, 0.7283], ["O", 0.8189, 0.8735, 0.5198], ["O", 0.4016, 0.2561, 0.522], ["O", 0.3611, 0.445, 0.6198], ["O", 0.2913, 0.569, 0.7088], ["Zn", 0.6658, 0.7285, 0.5492], ["Ho", 0.8149, 0.4126, 0.8432], ["Zn", 0.4275, 0.205, 0.7446], ["O", 0.2035, 0.9186, 0.8652], ["Zn", 0.3729, 0.4613, 0.3732], ["Ho", 0.3695, 0.2698, 0.2885], ["O", 0.1075, 0.0709, 0.5175], ["O", 0.9827, 0.4684, 0.2734], ["O", 0.4403, 0.3814, 0.727], ["Ho", 0.8736, 0.4375, 0.5556], ["Ho", 0.5557, 0.1952, 0.5062], ["O", 0.0831, 0.6016, 0.5405], ["Ho", 0.1275, 0.7165, 0.6234], ["O", 0.6506, 0.351, 0.9001], ["Ho", 0.2054, 0.9322, 0.3343], ["O", 0.2807, 0.286, 0.4194], ["Zn", 0.504, 0.7483, 0.2982], ["O", 0.8975, 0.0233, 0.4262], ["Zn", 0.1031, 0.0117, 0.2345], ["O", 0.0627, 0.7637, 0.4558], ["Ho", 0.5119, 0.4147, 0.5778], ["O", 0.6127, 0.2893, 0.711], ["Zn", 0.4037, 0.5728, 0.4844], ["O", 0.3658, 0.3207, 0.8724], ["Zn", 0.8163, 0.3081, 0.2752], ["O", 0.6801, 0.8041, 0.2843], ["O", 0.2857, 0.16, 0.2169], ["O", 0.4016, 0.2088, 0.627], ["O", 0.1121, 0.1198, 0.8391], ["O", 0.9173, 0.314, 0.4924], ["Zn", 0.243, 0.9367, 0.447], ["O", 0.6813, 0.114, 0.6532], ["Zn", 0.9502, 0.9483, 0.8409], ["Zn", 0.1426, 0.6557, 0.4735], ["Ho", 0.0876, 0.465, 0.7604], ["O", 0.9036, 0.4834, 0.761], ["O", 0.1565, 0.5623, 0.413], ["O", 0.9173, 0.9409, 0.2223], ["Zn", 0.3198, 0.2862, 0.6682], ["Zn", 0.9332, 0.6633, 0.7479], ["O", 0.4845, 0.8914, 0.8572], ["Zn", 0.3812, 0.7357, 0.7598], ["O", 0.0754, 0.7124, 0.3405], ["O", 0.5571, 0.561, 0.5097], ["Zn", 0.8596, 0.1715, 0.8083], ["O", 0.5917, 0.3452, 0.2614], ["O", 0.7109, 0.119, 0.4302], ["O", 0.3978, 0.1016, 0.8046], ["Ho", 0.9303, 0.1874, 0.6539], ["O", 0.7739, 0.1449, 0.2376], ["Ho", 0.3752, 0.7375, 0.3994], ["O", 0.0929, 0.777, 0.7016], ["O", 0.8087, 0.6157, 0.2695], ["O", 0.6416, 0.625, 0.6129], ["Zn", 0.5833, 0.2227, 0.6417], ["O", 0.1381, 0.9973, 0.4031], ["Zn", 0.9564, 0.9753, 0.5733], ["O", 0.2004, 0.6778, 0.7931], ["O", 0.1584, 0.0866, 0.3037], ["Zn", 0.07, 0.9342, 0.681], ["Zn", 0.0098, 0.7604, 0.8654], ["O", 0.7415, 0.2391, 0.3397], ["O", 0.7682, 0.6517, 0.7151], ["Ho", 0.4719, 0.6643, 0.643], ["Zn", 0.563, 0.9789, 0.6984], ["Ho", 0.8063, 0.3464, 0.4229], ["Zn", 0.5299, 0.0427, 0.8183], ["O", 0.1391, 0.2551, 0.6781], ["O", 0.7928, 0.5028, 0.3806], ["Zn", 0.9863, 0.6409, 0.2763], ["Ho", 0.1272, 0.4849, 0.3311], ["O", 0.8938, 0.8227, 0.8951], ["Ho", 0.6464, 0.5297, 0.4343], ["Ho", 0.7567, 0.8336, 0.74], ["Zn", 0.2902, 0.1342, 0.8529], ["O", 0.4866, 0.6169, 0.4131], ["Zn", 0.7694, 0.2924, 0.7372], ["Zn", 0.6368, 0.4676, 0.7407], ["O", 0.6194, 0.0492, 0.5331], ["Ho", 0.8146, 0.0854, 0.4948], ["O", 0.9874, 0.5908, 0.879], ["Ho", 0.9711, 0.8987, 0.4634], ["O", 0.5653, 0.8119, 0.5808], ["O", 0.3416, 0.909, 0.3925], ["Zn", 0.1504, 0.603, 0.8635], ["Ho", 0.7435, 0.8617, 0.3696], ["Zn", 0.554, 0.434, 0.8631], ["O", 0.871, 0.0836, 0.581], ["O", 0.6048, 0.8346, 0.6942], ["Zn", 0.8092, 0.766, 0.2476], ["O", 0.6157, 0.6273, 0.891], ["Ho", 0.4099, 0.8522, 0.5475], ["O", 0.9219, 0.2529, 0.7326], ["O", 0.9929, 0.8216, 0.7943], ["O", 0.3301, 0.656, 0.3188], ["O", 0.6515, 0.3199, 0.579], ["O", 0.2017, 0.3604, 0.7845], ["O", 0.0277, 0.3895, 0.6146], ["Ho", 0.2621, 0.0547, 0.5711], ["Ho", 0.5484, 0.0769, 0.3711], ["O", 0.0616, 0.9148, 0.6081], ["O", 0.2898, 0.6535, 0.6053], ["O", 0.1265, 0.8449, 0.2481], ["O", 0.991, 0.3483, 0.8381], ["O", 0.8061, 0.7352, 0.4125], ["O", 0.5623, 0.2382, 0.4253], ["Zn", 0.7916, 0.63, 0.6443], ["Zn", 0.3794, 0.4907, 0.7592], ["Zn", 0.8272, 0.017, 0.2581], ["O", 0.7472, 0.4342, 0.4862], ["Zn", 0.0889, 0.3895, 0.4528], ["O", 0.0078, 0.3067, 0.3861], ["Ho", 0.0928, 0.1563, 0.3692], ["Zn", 0.2418, 0.2508, 0.4924], ["O", 0.4996, 0.6699, 0.7872], ["Ho", 0.1824, 0.3349, 0.8659], ["O", 0.6833, 0.4806, 0.8101], ["O", 0.4219, 0.9172, 0.7433], ["O", 0.225, 0.4169, 0.5039], ["O", 0.7061, 0.1973, 0.8057], ["O", 0.2775, 0.5544, 0.8815], ["O", 0.9298, 0.9861, 0.6964], ["Zn", 0.8341, 0.1492, 0.37], ["O", 0.3551, 0.9975, 0.5049], ["Zn", 0.1737, 0.4985, 0.5594], ["Zn", 0.6909, 0.477, 0.3176], ["O", 0.9064, 0.5851, 0.6145], ["Zn", 0.9514, 0.6761, 0.3938], ["Ho", 0.2224, 0.8932, 0.7728], ["H", 0.6299, 0.4003, 0.2316], ["H", 0.7754, 0.1546, 0.2013], ["H", 0.1777, 0.8393, 0.2201], ["H", 0.3349, 0.1549, 0.1882], ["H", 0.6255, 0.6164, 0.9267], ["H", 0.7994, 0.7525, 0.8906], ["H", 0.272, 0.9059, 0.8817], ["H", 0.5946, 0.274, 0.9207]]}, "structure_after_r2scan": {"lattice_angstrom": [[11.46, 0.0, 0.0], [-5.73, 9.924, 0.0], [0.0, 0.0, 26.337]], "sites_fractional": [["Mo", 0.0998, 0.6474, 0.0574], ["Se", 0.7719, 0.3159, 0.995], ["Se", 0.7682, 0.3137, 0.1214], ["Mo", 0.267, 0.9803, 0.0564], ["Se", 0.9325, 0.6476, 0.9946], ["Se", 0.9345, 0.6479, 0.1215], ["Mo", 0.1013, 0.1474, 0.0575], ["Se", 0.767, 0.8149, 0.9956], ["Se", 0.7664, 0.8132, 0.1215], ["Mo", 0.2671, 0.4822, 0.0568], ["Se", 0.9339, 0.1474, 0.9948], ["Se", 0.9358, 0.147, 0.1212], ["Mo", 0.4347, 0.8156, 0.0573], ["Se", 0.0991, 0.4805, 0.9941], ["Se", 0.1023, 0.4825, 0.1209], ["Mo", 0.4332, 0.3144, 0.0567], ["Se", 0.0989, 0.9796, 0.9939], ["Se", 0.1016, 0.9803, 0.12], ["Mo", 0.6005, 0.6477, 0.0584], ["Se", 0.2656, 0.3145, 0.9936], ["Se", 0.2677, 0.3165, 0.1198], ["Mo", 0.7671, 0.9807, 0.0584], ["Se", 0.4358, 0.6495, 0.9944], ["Se", 0.4332, 0.6483, 0.1206], ["Mo", 0.6031, 0.1482, 0.057], ["Se", 0.2667, 0.8129, 0.9936], ["Se", 0.2672, 0.815, 0.12], ["Mo", 0.7685, 0.4806, 0.0584], ["Se", 0.4349, 0.1477, 0.9935], ["Se", 0.4353, 0.1473, 0.1185], ["Mo", 0.9333, 0.8138, 0.0581], ["Se", 0.6025, 0.481, 0.9957], ["Se", 0.5994, 0.4793, 0.121], ["Mo", 0.9357, 0.3145, 0.0585], ["Se", 0.6024, 0.9814, 0.994], ["Se", 0.6003, 0.9813, 0.1209], ["O", 0.5759, 0.889, 0.3621], ["Zn", 0.2041, 0.4469, 0.6506], ["Zn", 0.6868, 0.008, 0.5955], ["O", 0.8613, 0.0085, 0.7941], ["O", 0.8971, 0.0514, 0.3297], ["Zn", 0.4279, 0.2429, 0.3986], ["O", 0.3112, 0.9089, 0.6033], ["Ho", 0.4772, 0.7117, 0.865], ["Ho", 0.0852, 0.1457, 0.7522], ["O", 0.5348, 0.4266, 0.3641], ["O", 0.2513, 0.3607, 0.325], ["O", 0.4153, 0.1359, 0.3348], ["O", 0.3598, 0.7211, 0.4847], ["O", 0.2201, 0.0701, 0.7288], ["O", 0.8262, 0.8801, 0.5202], ["O", 0.4096, 0.2612, 0.524], ["O", 0.3676, 0.4506, 0.6192], ["O", 0.2939, 0.5715, 0.7084], ["Zn", 0.6736, 0.7355, 0.5506], ["Ho", 0.8162, 0.4162, 0.8418], ["Zn", 0.4301, 0.2065, 0.7434], ["O", 0.21, 0.9204, 0.8646], ["Zn", 0.384, 0.4605, 0.3773], ["Ho", 0.3669, 0.2662, 0.2899], ["O", 0.1173, 0.0746, 0.5195], ["O", 0.0051, 0.471, 0.275], ["O", 0.4459, 0.3846, 0.7271], ["Ho", 0.8786, 0.4439, 0.5551], ["Ho", 0.5607, 0.1999, 0.509], ["O", 0.0879, 0.6044, 0.5403], ["Ho", 0.1334, 0.7223, 0.6224], ["O", 0.6534, 0.3546, 0.9007], ["Ho", 0.2156, 0.936, 0.3379], ["O", 0.292, 0.2849, 0.421], ["Zn", 0.5203, 0.745, 0.3043], ["O", 0.9175, 0.031, 0.429], ["Zn", 0.1065, 0.0063, 0.2379], ["O", 0.072, 0.7682, 0.4579], ["Ho", 0.5198, 0.4214, 0.5787], ["O", 0.6182, 0.2926, 0.7118], ["Zn", 0.4104, 0.5763, 0.4861], ["O", 0.3699, 0.3241, 0.8729], ["Zn", 0.8421, 0.3099, 0.2765], ["O", 0.6978, 0.8019, 0.2911], ["O", 0.2794, 0.1639, 0.2175], ["O", 0.4096, 0.2154, 0.6278], ["O", 0.1169, 0.1234, 0.8376], ["O", 0.9192, 0.3182, 0.4912], ["Zn", 0.2546, 0.9416, 0.449], ["O", 0.6886, 0.1175, 0.6534], ["Zn", 0.9567, 0.9498, 0.8392], ["Zn", 0.1527, 0.6602, 0.4737], ["Ho", 0.0916, 0.4674, 0.7607], ["O", 0.907, 0.4852, 0.7612], ["O", 0.1684, 0.5662, 0.4131], ["O", 0.9201, 0.9298, 0.2232], ["Zn", 0.3255, 0.2937, 0.6674], ["Zn", 0.9405, 0.6667, 0.7476], ["O", 0.4873, 0.8967, 0.8597], ["Zn", 0.3801, 0.7361, 0.7571], ["O", 0.0859, 0.7189, 0.3433], ["O", 0.5645, 0.5654, 0.5113], ["Zn", 0.8663, 0.1761, 0.8075], ["O", 0.5784, 0.3653, 0.2615], ["O", 0.7271, 0.1159, 0.426], ["O", 0.4016, 0.104, 0.8037], ["Ho", 0.9371, 0.1946, 0.6534], ["O", 0.789, 0.1429, 0.2395], ["Ho", 0.3832, 0.7395, 0.4007], ["O", 0.1009, 0.7793, 0.7012], ["O", 0.8215, 0.6057, 0.2703], ["O", 0.6453, 0.6297, 0.6145], ["Zn", 0.5919, 0.2292, 0.6425], ["O", 0.1483, 0.9996, 0.4056], ["Zn", 0.965, 0.9825, 0.5744], ["O", 0.2016, 0.6786, 0.7933], ["O", 0.1618, 0.0824, 0.3069], ["Zn", 0.077, 0.9374, 0.6806], ["Zn", 0.0167, 0.7629, 0.8652], ["O", 0.7491, 0.2476, 0.3387], ["O", 0.7754, 0.6578, 0.7155], ["Ho", 0.4765, 0.669, 0.6426], ["Zn", 0.5689, 0.9819, 0.6985], ["Ho", 0.8027, 0.3446, 0.4244], ["Zn", 0.5333, 0.0443, 0.8179], ["O", 0.1438, 0.2599, 0.6778], ["O", 0.8012, 0.5071, 0.3834], ["Zn", 0.002, 0.6409, 0.2798], ["Ho", 0.1443, 0.4835, 0.3332], ["O", 0.8989, 0.826, 0.8944], ["Ho", 0.6577, 0.5422, 0.4363], ["Ho", 0.7658, 0.8414, 0.7379], ["Zn", 0.2942, 0.1374, 0.8515], ["O", 0.4952, 0.622, 0.4154], ["Zn", 0.7738, 0.293, 0.7374], ["Zn", 0.6432, 0.4727, 0.7404], ["O", 0.6287, 0.0538, 0.5309], ["Ho", 0.8258, 0.092, 0.4944], ["O", 0.9856, 0.59, 0.8799], ["Ho", 0.9834, 0.9033, 0.4665], ["O", 0.5709, 0.818, 0.5819], ["O", 0.3536, 0.9131, 0.3943], ["Zn", 0.1463, 0.5968, 0.8635], ["Ho", 0.7578, 0.8767, 0.3751], ["Zn", 0.5576, 0.441, 0.8629], ["O", 0.8801, 0.0919, 0.5805], ["O", 0.6072, 0.8348, 0.695], ["Zn", 0.8201, 0.758, 0.2524], ["O", 0.6145, 0.6346, 0.8895], ["Ho", 0.4176, 0.8575, 0.5482], ["O", 0.9273, 0.2564, 0.7323], ["O", 0.003, 0.8251, 0.7941], ["O", 0.3433, 0.6539, 0.3215], ["O", 0.6589, 0.3263, 0.5799], ["O", 0.2043, 0.3616, 0.7833], ["O", 0.0307, 0.3932, 0.6142], ["Ho", 0.2712, 0.0603, 0.5729], ["Ho", 0.5584, 0.0757, 0.3704], ["O", 0.0701, 0.9182, 0.6078], ["O", 0.2949, 0.6586, 0.605], ["O", 0.1415, 0.8474, 0.2511], ["O", 0.9992, 0.3563, 0.8373], ["O", 0.8169, 0.7444, 0.4148], ["O", 0.5709, 0.2251, 0.4273], ["Zn", 0.8003, 0.6393, 0.6442], ["Zn", 0.3829, 0.4928, 0.7583], ["Zn", 0.8337, 0.0073, 0.261], ["O", 0.7457, 0.4343, 0.4868], ["Zn", 0.0945, 0.3938, 0.4534], ["O", 0.0243, 0.3089, 0.3865], ["Ho", 0.1025, 0.1562, 0.3729], ["Zn", 0.2498, 0.2543, 0.4938], ["O", 0.4957, 0.6707, 0.7873], ["Ho", 0.1868, 0.3367, 0.8635], ["O", 0.6877, 0.4867, 0.8102], ["O", 0.4282, 0.9214, 0.7443], ["O", 0.23, 0.4199, 0.5044], ["O", 0.7119, 0.2012, 0.807], ["O", 0.2773, 0.5528, 0.8818], ["O", 0.9352, 0.9911, 0.6945], ["Zn", 0.8494, 0.1628, 0.3674], ["O", 0.3633, 0.0029, 0.5078], ["Zn", 0.179, 0.5028, 0.5594], ["Zn", 0.6967, 0.4736, 0.3197], ["O", 0.913, 0.595, 0.6116], ["Zn", 0.9598, 0.6807, 0.3958], ["Ho", 0.2275, 0.8958, 0.7726], ["H", 0.6272, 0.4186, 0.2325], ["H", 0.7994, 0.1554, 0.2032], ["H", 0.196, 0.845, 0.2237], ["H", 0.3324, 0.1577, 0.1903], ["H", 0.6244, 0.6274, 0.9255], ["H", 0.8045, 0.7561, 0.8896], ["H", 0.2811, 0.908, 0.8792], ["H", 0.5862, 0.2639, 0.9096]]}, "definitions": "The barrier for holes is the channel's valence edge less the insulator's, and that for electrons is the insulator's conduction edge less the channel's. By our own rule, the glass's valence edge passes over one filled level for every 20 anions, which in oxides usually puts it 0.2 to 0.7 eV under the highest, and with nitrogen can put it further. Its conduction edge passes over up to as many empty levels that are spread over fewer than ten atoms.", "run_times": ["r²SCAN and HSE06 on the channel in our DFT code, 2 runs (3 to 12 atoms): 10 to 58 s each on 16 vCPUs (AMD EPYC).", "melt, quench and vibrations of the glass with PET-MAD, 6 runs (121 atoms): 2,553 to 4,402 s each on 4 vCPUs (AMD EPYC).", "r²SCAN relaxation of the glass in our DFT code, 6 runs (121 atoms): 184 to 1,174 s each on 16 vCPUs (AMD EPYC, Intel Xeon).", "levels of the glass in our DFT code, once with HSE06 and twice with dielectric-dependent PBE0, 6 runs (121 atoms): 358 to 782 s each on 16 vCPUs (AMD EPYC, Intel Xeon).", "melt and quench of the film with PET-MAD, 16 runs (155 atoms): 1,091 to 3,408 s each on 4 vCPUs (AMD EPYC, Intel Xeon).", "relaxation of the sheet on the film with PET-MAD and D3, 16 runs (191 atoms): 357 to 1,257 s each on 4 vCPUs (AMD EPYC).", "r²SCAN+rVV10 relaxation of the stack in our DFT code, 15 runs (191 atoms): 108 to 207 s each on 16 vCPUs (AMD EPYC, Intel Xeon).", "r²SCAN+rVV10 relaxation of the stack in our DFT code, with no result as it stopped with an error, 2 runs: 289 to 311 s each on 16 vCPUs (AMD EPYC)."]}